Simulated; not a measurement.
{"formula": "Ca4MgS5", "space_group": "Immm", "property": "refractive index and optical absorption", "method": {"name": "r²SCAN by independent particles, moved to HSE06's gap, without excitons, local fields, phonons or spin–orbit coupling", "program": "dft", "known_error": "In our tests on 54 crystals with direct gaps over 1.2 eV, it missed the refractive index measured below the gap by 3% on average, while Abbe numbers were about a quarter too high, and absorption near the edge was often only half the measured."}, "notes": ["The onsets share the error of HSE06's gap. In our tests on 150 semiconductors to which it gave 1 to 4 eV, HSE06 missed the measured gap by 0.3 eV on average, and was up to about 1 eV too narrow in ionic ones.", "Coordinates of k are in the reciprocal axes of the conventional cell.", "The remaining notes are on the crystal's structure and ground state.", "The gap in r²SCAN is typically 20 to 30% too narrow, by our tests."], "structure": {"cell": {"a": 3.95, "b": 5.636, "c": 19.79}, "sites": [["Ca", "4i", 0, 0, 0.1969], ["Ca", "4i", 0, 0, 0.4019], ["Mg", "2a", 0, 0, 0], ["S", "2d", 0.5, 0, 0.5], ["S", "4j", 0.5, 0, 0.0919], ["S", "4j", 0.5, 0, 0.2992]], "relaxed_in": "r²SCAN", "starting_structure": "a calculated one from the Alexandria database"}, "values": {"refractive_index_at_long_wavelengths": 2.15, "electronic_permittivity": 4.63, "refractive_index_at_589_nm": 2.23, "birefringence_at_long_wavelengths": 0.003, "birefringence_at_589_nm": 0.004, "abbe_number": 21, "onset_of_direct_absorption_at_1_per_μm_eV": 4.4, "onset_above_band_gap_eV": 0.87, "onset_of_direct_absorption_at_10_per_μm_eV": 4.57, "direct_absorption_at_589_nm_per_μm": 0, "efficiency_of_an_ideal_solar_cell_0.5_μm_thick_by_direct_absorption_percent": 0.0}, "ground_state": {"method": "r²SCAN", "program": "dft", "energy_above_hull_meV_per_atom": 28, "magnetic_order": "none"}, "notes_on_the_results": {"notes": ["Every transition is moved up by 0.61 eV, which makes the least direct gap 3.78 eV, as in HSE06. The band gap in HSE06 is 3.53 eV, and without phonons nothing is absorbed between the two.", "The transition across r²SCAN's least direct gap, at a point near k = (0, 0, 0.83), is forbidden or nearly so: its Kane energy 2|p|²/m is under 0.01 eV. The first transition at that point whose mean Kane energy is 1 eV or more lies 0.78 eV higher.", "Direct absorption that is under 1 per μm, but can still matter in a thick piece, begins at the least direct gap of 3.78 eV.", "Some polarisation reaches 1 per μm at 4.29 eV, and at 4.43 eV all of them do, a spread of 0.14 eV. By axis, it is first reached at 4.29 eV along a, 4.43 eV along b and 4.40 eV along c.", "Up to 11 eV, the mean ε₂, smoothed, has a peak of 8.0 at 7.3 eV."]}, "run_times": {"this_property": ["HSE06 single point with band energies (10 atoms, 48 k-points, bands at 2 k-points): 25 s on 16 vCPUs (AMD EPYC).", "r²SCAN single point with independent-particle optics, 2 runs (10 atoms, 80 k-points): 13 s (1 k-point for the optics, 40 empty bands) and 3.1 min (62 empty bands) on 4 vCPUs (AMD EPYC).", "Together these used 20 vCPU-minutes."]}}